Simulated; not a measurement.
{"material": "TiN(001) on La₂O₃(0001) (A-type sesquioxide structure)", "family": "metal films on oxides and halides", "design": {"metal": "TiN(001)", "substrate": "La2O3(0001)"}, "interface": "TiN(001) on La₂O₃(0001) (A-type sesquioxide structure)", "metal_structure": "rock salt", "model": "A clean film on a clean face, at 0 K. It is strained to a common cell with at least six of its atoms to a layer, and never to a smaller one or a multiple of that, even where the two lattices match, so it usually meets the face at many different sites. The work of adhesion is the work to part them, or twice the metal's surface energy if that is less. The contact angle follows from it by the Young–Dupré equation.", "method": "r²SCAN+rVV10 with PAW at 450 eV, in the DFT code. The learned potential PET-MAD searched for the face's reconstruction and the film's placing, and DFT relaxed the lowest that it found, with the ceramic's lower half held and the film's outer layers rigid. There is no dipole correction. Each material's crystal and surface energy, and an insulator's band edges, were calculated once beforehand, and aren't among this design's timed runs.", "check_against_measurements": {"summary": "The work of adhesion was compared with published wetting, mostly read at second hand (Harding 1970, Ogino 1973, Li 1992, Gladkikh 2015, and others). Nearly all is of liquid drops, whose works were divided by 0.78, the median ratio of the liquids' measured tensions to the calculated surface energies. On 46 pairs, changes were 0.73 J/m² off, against 0.84 for predicting none, but changes of substrate alone were no better than predicting none, and Fe, Co and Ni on silica came out about 1 J/m² too low. So the least change is supported only for a change of metal. A single contact angle, fitted to all pairs, does better, at 0.60. Pairs that reacted in the laboratory were left out, though some are allowed here, such as Ti on MgO. The angle was not scored, and the height and the barrier are unchecked. Three pairs that were found later, on Y₂O₃ and BaTiO₃, were missed by 0.4 to 0.6 J/m², and leave those figures nearly as they are. Only 16 of the listed crystals were compared, so the rest are unchecked, as are films of Sb, Bi and compounds.", "properties": {"work of adhesion": {"bar": "missed, with an error in a change of 0.73 J/m² where at most 0.45 was allowed, and 73% of signs right where 80% were needed", "least_change_taken_as_resolved": "0.8 J/m²"}}, "failed": {"a work of adhesion's change between two substrates": "an error in a change of 0.68 J/m², against a bar of 0.45 and 0.60 for predicting no change"}}, "warnings": ["The film is perfectly ordered, and none of its elements is let gather at a face. Its contact angle is only formal."], "work_of_adhesion_J_per_m2": 0.91, "work_to_part_J_per_m2": 0.91, "work_to_part_before_sides_relax_J_per_m2": 1.75, "work_to_part_by_PET_MAD_J_per_m2": 0.68, "given_back_as_sides_relax_J_per_m2": {"film": 0.32, "ceramic": 0.53}, "contact_angle_degrees": 119, "metal_surface_energy_J_per_m2": 1.78, "ceramic_surface_energy_mean_of_both_faces_J_per_m2": 0.98, "first_layer_above_highest_ceramic_atom_angstrom": 2.1, "first_layer_to_nearest_ceramic_atom": {"N–O": {"least_angstrom": 2.71, "mean_angstrom": 2.94, "film_atoms": 12, "film_atoms_near_the_least": 8, "near_means_within_angstrom": 0.35}, "N–La": {"least_angstrom": 2.84, "mean_angstrom": 3.31, "film_atoms": 12, "film_atoms_near_the_least": 6, "near_means_within_angstrom": 0.35}, "Ti–O": {"least_angstrom": 2.0, "mean_angstrom": 2.91, "film_atoms": 12, "film_atoms_near_the_least": 5, "near_means_within_angstrom": 0.35}, "Ti–La": {"least_angstrom": 3.28, "mean_angstrom": 3.42, "film_atoms": 12, "film_atoms_near_the_least": 12, "near_means_within_angstrom": 0.35}}, "in_the_top_angstrom_of_a_cell_of_the_bare_face": "1 O and 1 La", "area_angstrom2": 106.9, "film_principal_strains": [0.0468, -0.0463], "angle_as_laid_between_film_shortest_in_plane_bond_and_face_shortest_repeat_degrees": 11.7, "k_mesh": [4, 2, 1], "electron_barrier_with_HSE06_edges_eV": 1.53, "ceramic_HSE06_gap_on_its_mesh_eV": 5.29, "barrier_range_over_the_middle_atoms_eV": 0.67, "barrier_definition": "The bulk's HSE06 conduction edge, lined up on the electrostatic potential at the slab's middle atoms, less the slab's r²SCAN+rVV10 Fermi level. The range is the span of those atoms' line-ups. That span is between single sites of a thin, relaxed slab, and isn't the mean's error. In 173 test designs the innermost atoms alone moved the mean by at most about 0.25 eV.", "bulk_HSE06_and_r2SCAN_edges_seconds_on_16_CPUs": 53, "structure_relaxed_by_PET_MAD": {"cell_angstrom": [[0.0, 6.805, 0.0], [-15.715, 0.0, 0.0], [0.0, 0.0, 30.153]], "elements": ["O", "O", "O", "O", "O", "O", "O", "O", "La", "La", "La", "La", "La", "La", "La", "La", "O", "O", "O", "O", "O", "O", "O", "O", "La", "La", "La", "La", "La", "La", "La", "La", "O", "O", "O", "O", "O", "O", "O", "O", "O", "O", "O", "O", "O", "O", "O", "O", "La", "La", "La", "La", "La", "La", "La", "La", "O", "O", "O", "O", "O", "O", "O", "O", "La", "La", "La", "La", "La", "La", "La", "La", "O", "O", "O", "O", "O", "O", "O", "O", "Ti", "Ti", "Ti", "Ti", "Ti", "Ti", "Ti", "Ti", "Ti", "Ti", "Ti", "Ti", "N", "N", "N", "N", "N", "N", "N", "N", "N", "N", "N", "N", "Ti", "Ti", "Ti", "Ti", "Ti", "Ti", "Ti", "Ti", "Ti", "Ti", "Ti", "Ti", "N", "N", "N", "N", "N", "N", "N", "N", "N", "N", "N", "N", "Ti", "Ti", "Ti", "Ti", "Ti", "Ti", "Ti", "Ti", "Ti", "Ti", "Ti", "Ti", "N", "N", "N", "N", "N", "N", "N", "N", "N", "N", "N", "N", "Ti", "Ti", "Ti", "Ti", "Ti", "Ti", "Ti", "Ti", "Ti", "Ti", "Ti", "Ti", "N", "N", "N", "N", "N", "N", "N", "N", "N", "N", "N", "N"], "positions_angstrom": [[-11.78, 2.272, 5.5], [-13.745, 5.675, 5.5], [-7.852, 2.272, 5.5], [-9.816, 5.675, 5.5], [-3.923, 2.272, 5.5], [-5.888, 5.675, 5.5], [-15.709, 2.272, 5.5], [-1.959, 5.675, 5.5], [-9.804, 1.147, 6.103], [-11.768, 4.549, 6.103], [-5.876, 1.147, 6.103], [-7.84, 4.549, 6.103], [-1.947, 1.147, 6.103], [-3.911, 4.549, 6.103], [-13.733, 1.147, 6.103], [-15.697, 4.549, 6.103], [-11.805, 6.79, 7.606], [-13.769, 3.388, 7.606], [-7.876, 6.79, 7.606], [-9.841, 3.388, 7.606], [-3.948, 6.79, 7.606], [-5.912, 3.388, 7.606], [-0.019, 6.79, 7.606], [-1.983, 3.388, 7.606], [-11.782, 2.271, 9.084], [-13.746, 5.673, 9.084], [-7.853, 2.271, 9.084], [-9.818, 5.673, 9.084], [-3.925, 2.271, 9.084], [-5.889, 5.673, 9.084], [-15.711, 2.271, 9.084], [-1.96, 5.673, 9.084], [-9.822, 1.134, 9.743], [-11.786, 4.536, 9.743], [-5.893, 1.134, 9.743], [-7.857, 4.536, 9.743], [-1.964, 1.134, 9.743], [-3.929, 4.536, 9.743], [-13.75, 1.134, 9.743], [-0.0, 4.536, 9.743], [-11.713, 2.316, 11.724], [-13.74, 5.612, 11.546], [-7.867, 2.25, 11.6], [-9.852, 5.706, 11.734], [-3.89, 2.272, 11.542], [-5.892, 5.67, 11.465], [-0.108, 2.224, 11.686], [-1.938, 5.7, 11.515], [-9.758, 1.15, 12.293], [-11.831, 4.576, 12.276], [-5.839, 1.118, 12.162], [-7.777, 4.556, 12.175], [-2.078, 1.074, 12.231], [-3.93, 4.581, 12.156], [-13.785, 1.121, 12.177], [-15.749, 4.531, 12.172], [-12.43, 0.26, 13.894], [-13.905, 3.156, 13.876], [-7.582, -0.098, 13.91], [-8.96, 3.751, 14.054], [-4.159, -0.133, 13.53], [-5.64, 3.274, 13.794], [0.197, -0.413, 13.887], [-2.073, 3.867, 13.868], [-11.985, 2.125, 15.229], [-13.743, 5.586, 15.241], [-7.707, 2.274, 15.312], [-9.522, 5.567, 15.306], [-3.895, 2.632, 15.249], [-5.713, 5.96, 15.249], [-0.036, 2.172, 15.142], [-1.8, 5.661, 15.29], [-9.904, 1.091, 14.916], [-11.58, 4.479, 14.888], [-5.561, 1.344, 16.174], [-7.107, 4.339, 16.232], [-2.083, 1.178, 14.9], [-3.839, 4.977, 16.19], [-14.075, 0.968, 16.212], [-0.004, 4.189, 16.195], [-14.394, 7.74, 18.184], [-13.11, 4.869, 18.515], [-11.823, 8.844, 18.531], [-17.066, 6.618, 18.484], [-15.754, 10.637, 18.182], [-21.033, 8.215, 18.194], [-19.656, 5.342, 18.206], [-18.363, 9.37, 18.467], [-23.684, 7.126, 18.478], [-22.427, 4.289, 18.15], [-26.276, 6.024, 18.521], [-25.0, 9.976, 18.489], [-12.455, 6.848, 18.284], [-11.193, 4.025, 18.257], [-25.616, 7.992, 18.261], [-15.078, 5.781, 18.308], [-13.761, 9.736, 18.279], [-19.02, 7.402, 18.224], [-17.706, 4.601, 18.277], [-16.41, 8.584, 18.16], [-21.695, 6.236, 18.218], [-20.342, 10.172, 18.245], [-24.37, 5.182, 18.262], [-23.051, 9.09, 18.226], [-13.838, 9.691, 20.432], [-12.53, 6.878, 20.459], [-11.19, 4.023, 20.467], [-16.392, 8.585, 20.411], [-15.116, 5.741, 20.426], [-20.384, 10.24, 20.387], [-19.08, 7.397, 20.405], [-17.735, 4.584, 20.422], [-22.959, 9.122, 20.407], [-21.651, 6.245, 20.379], [-25.589, 7.989, 20.463], [-24.266, 5.137, 20.442], [-14.461, 7.722, 20.384], [-13.155, 4.877, 20.452], [-11.848, 8.846, 20.462], [-17.082, 6.583, 20.425], [-15.768, 10.56, 20.374], [-21.019, 8.246, 20.364], [-19.702, 5.411, 20.362], [-18.392, 9.395, 20.414], [-23.625, 7.126, 20.426], [-22.325, 4.285, 20.359], [-26.253, 6.008, 20.464], [-24.94, 9.97, 20.442], [-14.464, 7.703, 22.54], [-13.154, 4.868, 22.54], [-11.844, 8.837, 22.54], [-17.083, 6.569, 22.54], [-15.773, 10.538, 22.54], [-21.011, 8.27, 22.54], [-19.702, 5.435, 22.54], [-18.392, 9.404, 22.54], [-23.63, 7.136, 22.54], [-22.321, 4.301, 22.54], [-26.25, 6.002, 22.54], [-24.94, 9.971, 22.54], [-12.499, 6.853, 22.54], [-11.19, 4.017, 22.54], [-25.595, 7.987, 22.54], [-15.118, 5.718, 22.54], [-13.809, 9.688, 22.54], [-19.047, 7.42, 22.54], [-17.737, 4.584, 22.54], [-16.428, 8.554, 22.54], [-21.666, 6.286, 22.54], [-20.356, 10.255, 22.54], [-24.285, 5.151, 22.54], [-22.976, 9.121, 22.54], [-13.809, 9.688, 24.653], [-12.499, 6.852, 24.653], [-11.19, 4.017, 24.653], [-16.428, 8.554, 24.653], [-15.118, 5.718, 24.653], [-20.356, 10.255, 24.653], [-19.047, 7.42, 24.653], [-17.737, 4.584, 24.653], [-22.976, 9.121, 24.653], [-21.666, 6.286, 24.653], [-25.595, 7.987, 24.653], [-24.285, 5.151, 24.653], [-14.464, 7.703, 24.653], [-13.154, 4.868, 24.653], [-11.844, 8.837, 24.653], [-17.083, 6.569, 24.653], [-15.773, 10.538, 24.653], [-21.011, 8.27, 24.653], [-19.702, 5.435, 24.653], [-18.392, 9.404, 24.653], [-23.63, 7.136, 24.653], [-22.321, 4.301, 24.653], [-26.25, 6.002, 24.653], [-24.94, 9.971, 24.653]]}, "structure_relaxed_by_DFT": {"cell_angstrom": [[0.0, 6.805, 0.0], [-15.715, 0.0, 0.0], [0.0, 0.0, 30.153]], "elements": ["O", "O", "O", "O", "O", "O", "O", "O", "La", "La", "La", "La", "La", "La", "La", "La", "O", "O", "O", "O", "O", "O", "O", "O", "La", "La", "La", "La", "La", "La", "La", "La", "O", "O", "O", "O", "O", "O", "O", "O", "O", "O", "O", "O", "O", "O", "O", "O", "La", "La", "La", "La", "La", "La", "La", "La", "O", "O", "O", "O", "O", "O", "O", "O", "La", "La", "La", "La", "La", "La", "La", "La", "O", "O", "O", "O", "O", "O", "O", "O", "Ti", "Ti", "Ti", "Ti", "Ti", "Ti", "Ti", "Ti", "Ti", "Ti", "Ti", "Ti", "N", "N", "N", "N", "N", "N", "N", "N", "N", "N", "N", "N", "Ti", "Ti", "Ti", "Ti", "Ti", "Ti", "Ti", "Ti", "Ti", "Ti", "Ti", "Ti", "N", "N", "N", "N", "N", "N", "N", "N", "N", "N", "N", "N", "Ti", "Ti", "Ti", "Ti", "Ti", "Ti", "Ti", "Ti", "Ti", "Ti", "Ti", "Ti", "N", "N", "N", "N", "N", "N", "N", "N", "N", "N", "N", "N", "Ti", "Ti", "Ti", "Ti", "Ti", "Ti", "Ti", "Ti", "Ti", "Ti", "Ti", "Ti", "N", "N", "N", "N", "N", "N", "N", "N", "N", "N", "N", "N"], "positions_angstrom": [[-11.78, 2.272, 5.5], [-13.745, 5.675, 5.5], [-7.852, 2.272, 5.5], [-9.816, 5.675, 5.5], [-3.923, 2.272, 5.5], [-5.888, 5.675, 5.5], [-15.709, 2.272, 5.5], [-1.959, 5.675, 5.5], [-9.804, 1.147, 6.103], [-11.768, 4.549, 6.103], [-5.876, 1.147, 6.103], [-7.84, 4.549, 6.103], [-1.947, 1.147, 6.103], [-3.911, 4.549, 6.103], [-13.733, 1.147, 6.103], [-15.697, 4.549, 6.103], [-11.805, 6.79, 7.606], [-13.769, 3.388, 7.606], [-7.876, 6.79, 7.606], [-9.841, 3.388, 7.606], [-3.948, 6.79, 7.606], [-5.912, 3.388, 7.606], [-0.019, 6.79, 7.606], [-1.983, 3.388, 7.606], [-11.782, 2.271, 9.084], [-13.746, 5.673, 9.084], [-7.853, 2.271, 9.084], [-9.818, 5.673, 9.084], [-3.925, 2.271, 9.084], [-5.889, 5.673, 9.084], [-15.711, 2.271, 9.084], [-1.96, 5.673, 9.084], [-9.822, 1.134, 9.743], [-11.786, 4.536, 9.743], [-5.893, 1.134, 9.743], [-7.857, 4.536, 9.743], [-1.964, 1.134, 9.743], [-3.929, 4.536, 9.743], [-13.75, 1.134, 9.743], [0.0, 4.536, 9.743], [-11.708, 2.329, 11.754], [-13.742, 5.61, 11.511], [-7.858, 2.242, 11.551], [-9.837, 5.714, 11.724], [-3.878, 2.266, 11.528], [-5.884, 5.673, 11.44], [-0.104, 2.224, 11.591], [-1.935, 5.712, 11.503], [-9.737, 1.156, 12.336], [-11.822, 4.6, 12.304], [-5.841, 1.119, 12.172], [-7.76, 4.536, 12.198], [-2.054, 1.085, 12.248], [-3.928, 4.589, 12.155], [-13.797, 1.114, 12.178], [-15.738, 4.511, 12.18], [-12.383, 0.163, 13.798], [-13.989, 3.211, 13.795], [-7.548, -0.091, 13.824], [-9.07, 3.619, 13.963], [-4.12, -0.116, 13.514], [-5.667, 3.343, 13.704], [0.166, -0.318, 13.828], [-2.041, 3.797, 13.801], [-11.942, 2.072, 15.173], [-13.768, 5.562, 15.216], [-7.754, 2.219, 15.356], [-9.527, 5.463, 15.317], [-3.91, 2.634, 15.197], [-5.734, 5.951, 15.253], [-0.043, 2.156, 15.187], [-1.82, 5.658, 15.252], [-9.897, 0.984, 14.943], [-11.636, 4.43, 14.94], [-5.563, 1.358, 16.106], [-7.156, 4.341, 16.144], [-2.097, 1.175, 15.01], [-3.839, 4.943, 16.116], [-13.997, 0.966, 16.148], [0.003, 4.246, 16.13], [-14.397, 7.744, 18.125], [-13.112, 4.876, 18.436], [-11.821, 8.862, 18.454], [-17.073, 6.638, 18.393], [-15.777, 10.643, 18.126], [-21.042, 8.241, 18.124], [-19.687, 5.36, 18.154], [-18.357, 9.382, 18.38], [-23.692, 7.131, 18.391], [-22.477, 4.294, 18.1], [-26.288, 6.052, 18.449], [-25.027, 9.983, 18.41], [-12.465, 6.862, 18.256], [-11.214, 4.046, 18.222], [-25.626, 8.001, 18.221], [-15.088, 5.799, 18.271], [-13.78, 9.748, 18.245], [-19.042, 7.414, 18.179], [-17.719, 4.615, 18.23], [-16.414, 8.6, 18.071], [-21.702, 6.238, 18.165], [-20.365, 10.184, 18.209], [-24.383, 5.184, 18.225], [-23.054, 9.1, 18.169], [-13.862, 9.706, 20.383], [-12.56, 6.902, 20.406], [-11.202, 4.038, 20.414], [-16.384, 8.594, 20.34], [-15.124, 5.748, 20.357], [-20.397, 10.261, 20.32], [-19.1, 7.414, 20.342], [-17.741, 4.6, 20.348], [-22.954, 9.131, 20.347], [-21.656, 6.251, 20.308], [-25.594, 7.998, 20.41], [-24.26, 5.14, 20.387], [-14.474, 7.729, 20.325], [-13.165, 4.887, 20.38], [-11.862, 8.862, 20.394], [-17.096, 6.601, 20.35], [-15.789, 10.581, 20.314], [-21.023, 8.257, 20.3], [-19.704, 5.42, 20.302], [-18.4, 9.407, 20.339], [-23.632, 7.138, 20.349], [-22.335, 4.301, 20.304], [-26.266, 6.021, 20.392], [-24.949, 9.979, 20.369], [-14.474, 7.715, 22.471], [-13.164, 4.88, 22.471], [-11.855, 8.85, 22.471], [-17.093, 6.581, 22.471], [-15.783, 10.551, 22.471], [-21.022, 8.282, 22.471], [-19.712, 5.447, 22.471], [-18.402, 9.417, 22.471], [-23.641, 7.148, 22.471], [-22.331, 4.313, 22.471], [-26.26, 6.014, 22.471], [-24.95, 9.984, 22.471], [-12.51, 6.865, 22.471], [-11.2, 4.03, 22.471], [-25.605, 7.999, 22.471], [-15.129, 5.731, 22.471], [-13.819, 9.7, 22.471], [-19.057, 7.432, 22.471], [-17.748, 4.597, 22.471], [-16.438, 8.566, 22.471], [-21.676, 6.298, 22.471], [-20.367, 10.267, 22.471], [-24.296, 5.164, 22.471], [-22.986, 9.133, 22.471], [-13.819, 9.7, 24.584], [-12.51, 6.865, 24.584], [-11.2, 4.03, 24.584], [-16.438, 8.566, 24.584], [-15.129, 5.731, 24.584], [-20.367, 10.267, 24.584], [-19.057, 7.432, 24.584], [-17.748, 4.597, 24.584], [-22.986, 9.133, 24.584], [-21.676, 6.298, 24.584], [-25.605, 7.999, 24.584], [-24.295, 5.164, 24.584], [-14.474, 7.715, 24.584], [-13.164, 4.88, 24.584], [-11.855, 8.85, 24.584], [-17.093, 6.581, 24.584], [-15.783, 10.551, 24.584], [-21.022, 8.282, 24.584], [-19.712, 5.447, 24.584], [-18.402, 9.417, 24.584], [-23.641, 7.148, 24.584], [-22.331, 4.313, 24.584], [-26.26, 6.014, 24.584], [-24.95, 9.984, 24.584]]}, "notes_on_the_results": {"warnings": ["The ceramic's top, from which the height is taken, is at its highest O, and 0.37 Å above the bare face's. Of the atoms in its outer 1 Å, 5 of 8 O have risen by 0.33 to 0.37 Å, 2 of 8 La have risen by 0.15 to 0.19 Å and 3 of 8 O have sunk by 0.76 to 0.83 Å. The rest have kept their heights within 0.1 Å."]}, "run_times": ["search of a film's placings with PET-MAD (176 atoms): 145 s on 16 vCPUs (AMD EPYC).", "r²SCAN+rVV10 relaxation of a slab, 5 runs (80 to 176 atoms): 41 to 1,071 s each on 16 vCPUs (AMD EPYC, Intel Xeon).", "r²SCAN+rVV10 levels of a slab (176 atoms): 157 s on 16 vCPUs (AMD EPYC)."]}